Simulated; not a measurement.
{"property": "formation energy and charge levels of a defect in a 2D semiconductor or insulator", "host": "monolayer WS₂ (2H) under 4% biaxial tension", "formula": "WS2", "defect": "I on a site of S", "symbol": "I_S", "series": ["Atoms on a site of S, in monolayer WS₂ under 4% biaxial tension, with what is put in changing", "I_S in monolayer WS₂, with the biaxial strain changing"], "method": "Plane-wave PAW DFT in our DFT code, on a free-standing monolayer that repeats only in its plane, with no symmetry and no vibrations. r²SCAN+rVV10 made 68 rough relaxations in a cell of 48 sites at one k-point, from different sites, remade bonds, random moves and net spins, and from the lowest neutral shapes among 120 relaxations in a learned potential. The search had no starts from the learned potential PET-MAD. In 3,051 other cases its starts gave a neutral form over 0.1 eV (4% of a typical gap) below the other first starts' in 1.0%, and such a form of another defect in 2.4%. That test covered only neutral states. r²SCAN+rVV10 relaxed the lowest few at each charge in the main cell of 108 sites at Γ, and HSE06, which has no dispersion here, relaxed the lowest few of those, and each charge's shape at the next. r²SCAN+rVV10 also tried HSE06's lowest. rev-vdW-DF2 relaxed only r²SCAN+rVV10's lowest, or failing that HSE06's. Each of these three functionals has its own lattice, which is strained and held. Forces were brought under 0.025 eV/Å. The charges from −2 to +2 were tried. The screened hybrid is a single point on HSE06's structure. It is r²SCAN with a share of exact exchange that follows the sheet's calculated screening, from 6% at short range to 100% at long range. Spin–orbit coupling is only in the values that name it, which are single points with any moment along the normal. Each listed charge's lowest state in the main cell was tested by our DFT code's search for lower electronic states. A charged cell is corrected to a lone defect by our own form of the dielectric-slab correction (after Komsa and others, Phys. Rev. X 4, 031044), with r²SCAN+rVV10's static polarisabilities and the far atoms' potentials.", "lab_check_and_known_error": "This kind missed its lab check for levels, sites and ionisation energies, and passed it for the type of doping. The levels were measured by tunnelling in Mo and W dichalcogenides on substrates, while these sheets are free, and are themselves uncertain by 0.1 to 0.35 eV. With spin–orbit shifts added, HSE06's one-electron levels missed 21 measured depths by 0.30 eV on average (14% of the gap, against a mark of 10%), mostly by being shallower, and ordered 87% of clearly different pairs rightly. Its charge transition levels missed 12 by 0.29 eV (15%), the screened hybrid's by 0.27 (14%), and both ordered only 55% rightly. HSE06 had the measured type of doping in 24 of 26 cases, and the site, shape or spin in 10 of 14, some of them measured on thicker crystals, and two hosts' ionisation energies missed by 3% on average. Before doubtful measurements were set aside those were 25 of 29, 10 of 15 and, for three hosts, 6%. No formation energy was checked against a measurement. In r²SCAN+rVV10, and mostly in Mo and W dichalcogenides, a cell about twice as large moved formation energies and levels by 0.02 eV on average (under 1% of the mean energy or gap), though a shallow carrier's can move by 0.2. In that functional VASP repeated 49 formation energies to 0.02 eV on average (0.7% of their mean size), and 99 levels to under 0.01 eV (0.3% of the gap). In 59 cases from across this kind, a search with three times the starts found an HSE06 state that was over 0.1 eV lower (4% of a typical gap) at 10 of 195 charges, by up to 0.85 eV, though at none in a Mo or W dichalcogenide.", "definitions": "A defect counts as named while its guests stay near their sites and no other atom leaves its own by most of a bond. Other defects of the same atoms, such as swaps, weren't searched in full. Charge transition levels are thermodynamic, between the lowest shapes and spins found at each charge, and include the weakly screened energy of charging a sheet in vacuum. Of the band gaps, only the screened hybrid's and G₀W₀'s have that energy too, so a level just beyond another method's edge (a negative depth) can be inside a free sheet's gap. The screened hybrid's depths can be a few tenths of an eV too large, as its gap is mostly wider than G₀W₀'s and lacks spin–orbit coupling. A substrate or a dielectric would narrow the gap, and make donors and acceptors shallower. A carrier spreads over the cell if its mean weight on the outer half of the atoms is over 60% of that on all. A charge that is only such a carrier isn't counted, and a method that doesn't hold a charge has no value for its levels. A defect that is positive at mid-gap acts as a donor, and one that is negative as an acceptor, while a neutral one may still be a deep trap. There two charges are given where a level lies within 0.1 eV, and a neutral defect's spread carrier counts as given up. The screening length is 2π times the in-plane polarisability. One-electron levels are Kohn–Sham eigenvalues above that method's valence band, aligned by the far atoms with no charge correction. They're among the ten bands on either side of the last filled one, less those that spread over the cell. Without spin or spin–orbit coupling each holds two electrons. HSE06's solid reservoirs have r²SCAN+rVV10's cells, which are scaled to its own minimum unless they hold layers, chains or molecules. In a limit that is rich in one of the host's elements, the monolayer sets the other's, and no further compound is considered. A method in which the monolayer is unstable against its elements has no such limits. Heights count from the bent sheet, and nearest atoms are in Å from the defect's middle, with z along the normal. Moments are Hirshfeld's. A small v is a vacancy.", "notes": ["At the charge +2, r²SCAN+rVV10 didn't hold a further hole at the defect.", "At the charge -1, r²SCAN+rVV10 didn't hold a further electron at the defect.", "At the charge -2, r²SCAN+rVV10 didn't hold a further electron at the defect."], "host_values": {"lattice_constants_Å": {"HSE06": [3.285], "r²SCAN+rVV10": [3.297], "rev-vdW-DF2": [3.3]}, "bonds_in_HSE06_Å": {"W–S": [2.43]}, "band_gap_eV": {"HSE06": 1.38, "screened hybrid": 1.91, "r²SCAN+rVV10": 1.02, "rev-vdW-DF2": 1.01, "r²SCAN+rVV10 with spin–orbit coupling": 0.99}, "valence_band_from_the_vacuum_eV": {"HSE06": -5.89, "screened hybrid": -6.17, "r²SCAN+rVV10": -5.69, "rev-vdW-DF2": -5.74, "r²SCAN+rVV10 with spin–orbit coupling": -5.67}, "static_screening_length_in_r²SCAN+rVV10_Å": 41.2, "formation_energy_eV_per_formula_unit": {"HSE06": -2.58, "r²SCAN+rVV10": -2.39, "rev-vdW-DF2": -2.34}}, "formation_energy_when_neutral_eV": {"caution": "Some of these results are doubtful; see the notes after them.", "from solid I (Cmce) and α-S": {"HSE06": 2.35, "r²SCAN+rVV10": 2.3, "rev-vdW-DF2": 2.28}, "on the two limits": "They are lower bounds, since a guest's own compounds with the host's elements may form first, which can raise them by several eV.", "W-rich, with I from solid I (Cmce)": {"HSE06": 1.06, "r²SCAN+rVV10": 1.11, "rev-vdW-DF2": 1.11}, "S-rich, with I from solid I (Cmce)": {"HSE06": 2.35, "r²SCAN+rVV10": 2.3, "rev-vdW-DF2": 2.28}, "notes_on_the_results": {"caution": ["A carrier spreads over the cell, so this value depends on the cell's size. In r²SCAN+rVV10 it moves by +0.25 eV from Γ to the zone's boundary."]}}, "charge_with_the_Fermi_level_at_mid_gap": {"HSE06": "+1", "screened hybrid": "+1", "r²SCAN+rVV10": "+1", "rev-vdW-DF2": "+1"}, "charges_stable_within_the_gap": {"HSE06": [1, 0], "screened hybrid": [1, 0]}, "charge_transition_levels": [{"transition": "(+1/0)", "caution": "Some of these results are doubtful; see the notes after them.", "from_the_vacuum_eV": {"HSE06": -5.0, "screened hybrid": -5.02, "r²SCAN+rVV10": -5.1, "rev-vdW-DF2": -5.13, "r²SCAN+rVV10 with spin–orbit coupling": -5.11}, "above_the_valence_band_eV": {"HSE06": 0.89, "screened hybrid": 1.15, "r²SCAN+rVV10": 0.59, "rev-vdW-DF2": 0.6, "r²SCAN+rVV10 with spin–orbit coupling": 0.56}, "below_the_conduction_band_eV": {"HSE06": 0.49, "screened hybrid": 0.76, "r²SCAN+rVV10": 0.43, "rev-vdW-DF2": 0.4, "r²SCAN+rVV10 with spin–orbit coupling": 0.42}, "notes_on_the_results": {"caution": ["A carrier spreads over the cell, so this is a shallow, band-like level whose depth is mostly set by the cell's size, above all in the screened hybrid. In r²SCAN+rVV10 it moves by +0.25 eV from Γ to the zone's boundary."]}}], "agreement_of_the_methods": "HSE06, r²SCAN+rVV10 and rev-vdW-DF2 agree on the sign of the formation energy from the elements, and span 0.07 eV, or 3% of the largest. HSE06, screened hybrid, r²SCAN+rVV10 and rev-vdW-DF2 agree on its charge at mid-gap. From the vacuum, the 4 functionals' (+1/0) levels span 0.13 eV, or 9% of HSE06's gap.", "states": [{"charge": 1, "method": "HSE06", "net_spin_μB": 0, "structure": "One I lies 0.45 Å outwards from a site of S, with 3 W at 2.77 Å.", "Bader_charges_e": ["I -0.18"], "one_electron_levels_in_the_gap_eV": {"HSE06": [], "r²SCAN+rVV10 with spin–orbit coupling": []}, "charge_correction_eV": 0.78, "nearest_atoms": ["I 0.00 0.00 2.04", "W 0.00 -1.97 0.10", "W 1.71 0.99 0.10", "W -1.71 0.99 0.10", "S 0.00 0.00 -1.31", "S 3.36 0.00 1.57", "S -1.68 2.91 1.57", "S 1.68 -2.91 1.57", "S 1.68 2.91 1.57", "S -3.36 0.00 1.57", "S -1.68 -2.91 1.57"]}, {"charge": 0, "method": "HSE06", "net_spin_μB": 1, "structure": "One I lies 0.44 Å outwards from a site of S, with 3 W at 2.77 Å.", "largest_moments_μB": ["W 0.15", "W 0.13", "W 0.07", "W 0.06", "W 0.06", "W 0.06", "W 0.06"], "Bader_charges_e": ["I -0.20"], "electrons_spread_over_the_cell": 1, "one_electron_levels_in_the_gap_eV": {"HSE06": [], "r²SCAN+rVV10 with spin–orbit coupling": []}, "nearest_atoms": ["I 0.00 0.00 2.03", "W 1.72 0.99 0.09", "W 0.00 -1.99 0.10", "W -1.72 1.00 0.09", "S 0.00 0.00 -1.30", "S 3.37 0.00 1.56", "S 1.68 2.92 1.56", "S -3.36 0.00 1.56", "S -1.68 2.92 1.56", "S 1.69 -2.91 1.57", "S -1.68 -2.91 1.57"]}], "run_times": ["r²SCAN+rVV10 single point in our DFT code (48 atoms): 14 s on 4 vCPUs (AMD EPYC).", "r²SCAN+rVV10 rough relaxations of the search, up to eight in turn, in our DFT code, 16 runs (48 atoms): 63 to 4,562 s each on 4 vCPUs (AMD EPYC 9755).", "relaxations with a learned potential, and not DFT (48 atoms): 2 s on one shared H100.", "r²SCAN+rVV10 single point in our DFT code, 4 runs (108 atoms): 31 to 153 s each on 16 vCPUs (AMD EPYC, AMD EPYC 9755, Intel Xeon).", "r²SCAN+rVV10 relaxation in our DFT code, 10 runs (108 atoms): 64 to 581 s each on 16 vCPUs (AMD EPYC 9755).", "HSE06 single point in our DFT code (108 atoms): 100 s on 16 vCPUs (AMD EPYC).", "HSE06 relaxation in our DFT code, 2 runs (108 atoms): 11 to 20 s each on one H100.", "HSE06 search for a lower electronic state in our DFT code, 2 runs (108 atoms): 45 to 57 s each on one H100.", "r²SCAN+rVV10 search for a lower electronic state in our DFT code, 2 runs (108 atoms): 495 to 633 s each on 16 vCPUs (AMD EPYC 9755).", "screened hybrid single point in our DFT code (108 atoms): 735 s on 16 vCPUs (AMD EPYC).", "screened hybrid single point with a search for a lower electronic state in our DFT code, 2 runs (108 atoms): 39 to 100 s each on one H100.", "rev-vdW-DF2 single point in our DFT code (108 atoms): 43 s on 16 vCPUs (Intel Xeon).", "rev-vdW-DF2 relaxation with a search for a lower electronic state in our DFT code, 2 runs (108 atoms): 94 to 419 s each on 16 vCPUs (AMD EPYC 9755).", "r²SCAN+rVV10 spin–orbit single point in our DFT code (108 atoms): 14 s on one H100.", "r²SCAN+rVV10 spin–orbit single point with a search for a lower electronic state in our DFT code, 2 runs (108 atoms): 16 to 48 s each on one H100."]}